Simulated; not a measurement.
{"formula": "Y2ScInS6", "space_group": "R3", "property": "point defect", "of": {"defect": "Sc vacancy"}, "method": {"name": "r²SCAN supercell at one k-point, searched from several starting structures in PBEsol, corrected for its size, and set against HSE06's band edges", "program": "VASP 6.6.1, with our DFT code for the band edges and the permittivity, and pydefect 0.10.1 for the correction"}, "notes": ["Charges from +3 to −3 were calculated, in a supercell of 50 atoms whose images lie 9.8 Å apart. There, at one mean-value k-point, away from Γ, VASP relaxed 44 defect structures with PBEsol, and then, with r²SCAN, the best at each charge that the defect held. A relaxation stops, often at its first step in the second functional, once it is predicted to gain under 4 meV more in the first or 8 meV in the second, and that gain is counted. One that runs out of steps may have up to 50 meV left. The size correction (after Kumagai and Oba) uses a static permittivity of 18 to 20 by axis.", "The remaining notes are on the crystal's structure and ground state.", "The gap in r²SCAN is typically 20 to 30% too narrow, by our tests."], "caution": "Some of these results are doubtful; see the notes after them.", "values": {"host_band_gap_eV": 2.65, "stable_charges": [3, 1, -1, -3], "further_charges_may_be_stable": true, "transition_levels": [{"charges": "+3/+1", "above_valence_band_eV": 0.65, "below_conduction_band_eV": 1.99}, {"charges": "+1/-1", "above_valence_band_eV": 1.03, "below_conduction_band_eV": 1.62}, {"charges": "-1/-3", "above_valence_band_eV": 1.34, "below_conduction_band_eV": 1.31}], "formation_energy_with_fermi_level_at_valence_band_top_eV": {"+3": -0.12, "+2": 0.64, "+1": 1.19, "-1": 3.24, "-3": 5.92}, "formation_energy_with_fermi_level_in_mid_gap_eV": 1.92, "growth_for_these_energies": {"favours_the_defect": "most", "chemical_potentials_from_elements_at_0_K_eV": {"Sc": -5.53}, "in_equilibrium_with": ["the phases into which the crystal would decompose, in its place", "elemental S", "solid Y₂S₃ (structure by analogy)", "solid YSc₃S₆ from our own calculations"]}, "opposite_growth": {"chemical_potentials_from_elements_at_0_K_eV": {"Sc": -3.99}, "in_equilibrium_with": ["the phases into which the crystal would decompose, in its place", "solid In₂S₃ from the Materials Project", "solid Y₂S₃ (structure by analogy)", "solid YSc₃S₆ from our own calculations", "solid InS from the Materials Project"], "adds_to_formation_energy_eV": 1.54}}, "structure": {"cell": {"a": 6.731, "c": 17.961}, "sites": [["Y", "3a", 0, 0, 0], ["Y", "3a", 0, 0, 0.4954], ["Sc", "3a", 0, 0, 0.6978], ["In", "3a", 0, 0, 0.2024], ["S", "9b", 0.0415, 0.348, 0.7683], ["S", "9b", 0.0427, 0.684, 0.2684]], "relaxed_in": "r²SCAN", "starting_structure": "a calculated one from the Alexandria database"}, "ground_state": {"method": "r²SCAN", "program": "our DFT code", "energy_above_hull_meV_per_atom": 52, "magnetic_order": "none"}, "notes_on_the_results": {"notes": ["Aligned by the mean electrostatic potential, HSE06's valence-band top lies 0.36 eV below r²SCAN's, and its conduction-band bottom 0.22 eV above r²SCAN's, whose gap is 2.06 eV with the supercell's settings. Unless it is said below, a deep level stays put while those edges move, so its depth changes by that edge's shift.", "The level (+3/+1) takes more than one electron at once (negative U), and there the charge +2 lies 0.10 eV higher. The level (+1/−1) is where those two charges cross, but the charge 0 may be stable between them, since its hole might trap itself in so polar a crystal, and no distortion that would trap it was calculated. The charge of +1 may not be stable at all, since the state at a charge of 0 may lie lower. The level (−1/−3) takes more than one electron at once (negative U), and there the charge −2 lies 0.31 eV higher with its hole self-trapped (and its self-interaction taken out).", "At a charge of −3, its 6 nearest S (at first 2.55 to 2.65 Å away) move about 0.1 Å outwards. At a charge of −1, one S atom nearby moves 1.2 Å, and then has 1 S at 2.08 Å. At a charge of +1, one S atom nearby moves 2.4 Å, and then has 2 S at 2.10 Å. At a charge of +3, one S atom nearby moves 2.5 Å, into the empty site, and then has 2 S at 2.04 to 2.07 Å, while one other S atom moves 1.5 Å, and 4 atoms have between them formed 3 S–S bonds of 2.04 to 2.10 Å.", "These energies put the crystal 52 meV per atom above its competing phases of other formulas, so it is taken as level with them, which narrows the chemical potentials' range or fixes them.", "The following capture's numbers are only for information, and aren't settled, since one of its two states is never stable. At a charge of −2 the defect can capture an electron from the conduction-band bottom, which frees 1.61 eV. The atoms then move, by 4.7 amu^½ Å in mass-weighted distance, and give 0.77 eV to phonons, so the emission peaks at 0.84 eV. Of that relaxation, 0.20 eV is the correction for the cell's size, mostly for the ions' polarisation beyond it. The motion and its forces are only those within the cell. By the forces that set off that motion, the phonons' mean energy is 25 meV, and so the Huang–Rhys factor is 31. That makes the band 0.33 eV wide at half its height in the cold, and 0.49 eV at 300 K. The two states' parabolas cross 0.23 eV up, which is the classical barrier to capture without light. Any error in HSE06's gap passes into these energies. This capture is at the level (−2/−3), 1.03 eV above the valence-band top and 1.61 eV below the conduction-band bottom. That isn't among the levels above, since the state at a charge of −2 misses being stable by 0.31 eV where it comes nearest. In that state the hole traps itself. It is shared by two S, which close from 3.63 to 3.14 Å and hold 44% and 31% of its orbital.", "At a charge of +3 at least one starting structure didn't settle, or rearranged the whole cell, and is left out. At a charge of −1 or above, the vacancy's holes can bond the anions around it in many ways. So further starting structures brought those anions together, or moved one towards the empty site. The most promising new structures, if any, were also relaxed in r²SCAN, and count where it finds them clearly lower. A still lower one isn't ruled out.", "These further numbers aren't settled. A state at a charge of 0 isn't counted, since this method can't put a further, loosely held hole on the same footing as the trapped first one. If it is counted, then by r²SCAN's own states, at +3, +2, +1, 0, −1, −2 and −3, without the trapped one, the metastable (0/−1) lies 0.20 eV above the valence-band top.", "With the Fermi level at the valence-band top, the formation energy is 4.89 eV at a charge of −2. By these runs that charge is never stable.", "With the Fermi level less than 0.04 eV above the valence-band top, or less than 0.67 eV below the conduction-band bottom, its energy is below zero, so it would form until it had pushed the Fermi level back. No growth is in equilibrium with so unstable a crystal. Its own atoms' chemical potentials are on average 0.05 eV higher than those that are used, and one element's may be many times that, which would shift the formation energies, but not the levels.", "Only the nearest neighbours are listed, so longer bonds may be left out. HSE06 often makes so wide a gap too narrow, by a few tenths of an eV or, in the widest, by over 2 eV, so levels may lie further from one edge or both than is given, and one just inside the true gap may be missed. The edges' error also passes into the formation energies of charged states, and of those with a shallow or localised carrier."], "on_the_method": {"known_error": "This sort of defect wasn't checked systematically, but donors' levels deeper than 0.1 eV were 0.4 eV from measured ones on average, and anion vacancies' 0.6 eV; formation energies were 0.5 eV off for Schottky and Frenkel pairs, nearly all in halides, and a like calculation of neutral oxygen vacancies was 0.8 eV off."}}, "run_times": {"this_property": ["Our DFT code, r²SCAN single point (10 atoms, 50 k-points): 8 s on 4 vCPUs (Intel Xeon).", "Our DFT code, HSE06 single point with band energies (10 atoms, 50 k-points, bands at 2 k-points): 43 s on 16 vCPUs (AMD EPYC).", "Our DFT code, r²SCAN single point with band energies (10 atoms, 98 k-points, bands at 4 k-points): 13 s on 4 vCPUs (Intel Xeon).", "Our DFT code, r²SCAN DFPT Γ-point phonons, permittivity and Born charges with their ground state (10 atoms, 4×4×4 k-mesh, further k-points of its own for the field's response): 39 s on 16 vCPUs (Intel Xeon).", "pydefect, finite-size charge corrections, 57 runs: 1 to 4 s each on 4 vCPUs (AMD EPYC), summing to 1.9 min.", "Its runs, timed or not, include those on the perfect crystal, and any on an element, but not those behind its hull of competing phases."]}}